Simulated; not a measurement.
{"formula": "Sr4HfP4", "space_group": "P-43n", "property": "relaxed structure and formation energy", "method": {"name": "r²SCAN+rVV10", "program": "dft"}, "notes": ["A learned potential took the relaxation's first steps, and DFT finished it. No distortion of lower symmetry was looked for, except any that an order of spins or orbitals brings, so the crystal may be unstable against one.", "The values with spin–orbit coupling rest on a further run, with no atom moved. All the others leave it out.", "The hull is built from a list of measured and predicted phases of these elements, in the same method. Most of those were relaxed by a learned potential and then loosely by DFT, which in a few left the potential's cell as it was.", "In our tests the cohesive energies of 22 transition metals missed by 0.4 eV per atom on average, and a compound carries its elements' errors in proportion.", "A label such as Sr1 counts that element's sites, in the structure's order.", "Our list of phases has no other structure of this formula, so none was compared.", "The gap in r²SCAN+rVV10 is typically 20 to 30% too narrow, by our tests."], "values": {"formation_energy_eV_per_atom": -1.334, "energy_above_hull_meV_per_atom": 0, "cohesive_energy_eV_per_atom": 4.52, "band_gap_eV": 1.86, "gap_is_direct": true, "least_direct_gap_eV": 1.86, "density_g_per_cm3": 4.19, "volume_Å3_per_atom": 28.75, "magnetic_order": "none", "formation_energy_with_spin_orbit_eV_per_atom": -1.334, "band_gap_with_spin_orbit_eV": 1.84, "least_direct_gap_with_spin_orbit_eV": 1.84, "dimensions_of_bonding": 3, "is_polar": false, "nearest_neighbours_Å": {"Hf–P": 2.47, "Sr–P": 3.05}, "neighbours": {"Sr1": "6 P (3 at 3.08 and 3 at 3.41 Å) and 1 Hf at 3.32 Å [SrP₆ octahedron, uneven bonds, angles 72 to 99°]", "Sr2": "6 P at 3.05 to 3.42 Å and 1 Hf at 3.30 Å [SrP₆ octahedron, uneven bonds, angles 72 to 104°]", "Hf1": "4 P at 2.47 Å [HfP₄ tetrahedron]", "Hf2": "4 P at 2.47 Å [HfP₄ tetrahedron]", "P1": "1 Hf at 2.47 Å and 6 Sr (3 at 3.07 and 3 at 3.41 Å)", "P2": "1 Hf at 2.47 Å and 6 Sr at 3.05 to 3.42 Å"}, "lowest_mixture_of_other_formulas": [{"formula": "Sr3P2", "space_group": "I-42d", "share_of_atoms": 0.556, "formation_energy_eV_per_atom": -1.271, "structure_is_from": "the Materials Project"}, {"formula": "SrHfP2", "space_group": "R-3m", "share_of_atoms": 0.444, "formation_energy_eV_per_atom": -1.411, "structure_is_from": "Alexandria"}], "energy_above_that_mixture_meV_per_atom": -1}, "structure": {"cell": {"a": 12.745}, "sites": [["Sr", "8e", 0.1504, 0.1504, 0.1504], ["Sr", "24i", 0.0918, 0.3501, 0.8607], ["Hf", "2a", 0, 0, 0], ["Hf", "6c", 0.25, 0.5, 0], ["P", "8e", 0.3882, 0.3882, 0.3882], ["P", "24i", 0.1103, 0.357, 0.6181]], "relaxed_in": "r²SCAN+rVV10", "before_relaxation": {"source": "a guess, made by putting other elements into another crystal's structure, and relaxing or resizing it with learned potentials", "space_group": "P-43n", "cell": {"a": 12.771}, "sites": [["Sr", "8e", 0.1496, 0.1496, 0.1496], ["Sr", "24i", 0.0936, 0.351, 0.8607], ["Hf", "2a", 0, 0, 0], ["Hf", "6c", 0.25, 0.5, 0], ["P", "8e", 0.3875, 0.3875, 0.3875], ["P", "24i", 0.1108, 0.3581, 0.6187]]}}, "notes_on_the_results": {"notes": ["Through its 6 P, each Sr shares a face with 1 Hf, edges with 12 Sr, and corners with 6 Sr (Sr–P–Sr 160 to 170°) and 3 Hf. Through its 4 P, each Hf shares faces with 4 Sr, and corners with 12 Sr.", "The formation energy is relative to fcc Sr (ferromagnetic in r²SCAN+rVV10, unlike the real metal; the moments lower that metal by about 8 meV per Sr atom), hcp Hf and black P (measured enthalpies usually start from red P or else from white P, which lies higher).", "The relaxed crystal is itself among the listed phases, one built by analogy with a form of Sr₄TiP₄.", "No moments survive from a start with parallel spins.", "The band gap is direct, at Γ."], "on_the_method": {"known_error": "On compounds with a large volume per atom in our tests, it missed measured formation enthalpies by 0.06 eV per atom and volumes by 1.7% on average. Its competing phases and elements may have used any of our builds. Put on one zero, their energies agreed within 0.13 meV per atom in nine of ten, but about one magnetic run in fifty ended in another state."}}, "run_times": {"relaxation_and_ground_state": ["The learned potential PET-MAD, first guess at the structure, which DFT may not use (72 atoms): 10 s on 4 vCPUs (Intel Xeon).", "r²SCAN+rVV10 single point, 3 runs (72 atoms): from 11 s (4 k-points) to 51 s (3×3×3 k-mesh) on 16 vCPUs, summing to 76 s.", "r²SCAN+rVV10 relaxation (72 atoms, 4 k-points, 4 steps): 21 s on 16 vCPUs (AMD EPYC).", "r²SCAN+rVV10 single point with band energies, 3 runs (72 atoms, 4 k-points): from 20 s (bands at 2 k-points) to 83 s (bands at 6 k-points) on 16 vCPUs, summing to 2.6 min.", "r²SCAN+rVV10+SOC single point with band energies, 2 runs (72 atoms, 4 k-points, bands at 4 k-points): 69 s to 2.4 min each on 16 vCPUs.", "Together these used 2.1 vCPU-hours."]}}